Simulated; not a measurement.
{"title": "Selective deposition: binding and first reactions of Mo(MeCp)(CO)₂(NO) [dicarbonyl(methylcyclopentadienyl)(nitrosyl)molybdenum] on amorphous SiO₂ with 4.1 OH per nm²", "notation": "A star marks what is bound to the surface. MeCp is methylcyclopentadienyl, CO is carbonyl and NO is nitrosyl.", "series": [{"series": "Selective deposition: Mo(MeCp)(CO)₂(NO) [dicarbonyl(methylcyclopentadienyl)(nitrosyl)molybdenum] on each surface", "what_changes": "the surface"}, {"series": "Selective deposition: each precursor on amorphous SiO₂ with 4.1 OH per nm²", "what_changes": "the precursor"}], "method": {"slab": "The slab was cut from a glass that the learned potential PET-MAD-S 1.6 quenched from the melt, and that r²SCAN+rVV10 relaxed to zero stress. Its lower part is held, and the cut bonds there are capped with H or OH. That potential chose which silanols to condense, and annealed the top, and r²SCAN+rVV10 then chose among several forms. For this record DFT relaxed all but the 34 held atoms of the slab's 101 (Si₂₉H₁₂O₆₀), in a periodic cell of 12.05 by 12.04 Å at 91° (1.45 nm²) that is 32.5 Å high.", "dft": "Plane-wave PAW DFT, with a cutoff of 540 eV (around which the plane waves fade out), the Γ point alone, Gaussian smearing of 0.01 eV and a dipole correction. Each gas is one molecule in a box, at the same cutoff. Structures were converged on r²SCAN+rVV10's own forces, to 0.03 eV/Å unless a doubt says otherwise, by our optimiser, in which a learned potential only chooses the next point. Each energy is then a single point with a search for lower electronic states, magnetic ones included. The values in HSE06-D3(BJ), optB88-vdW, rev-vdW-DF2 and ωB97M-V are such single points on r²SCAN+rVV10's structures, and not those methods' own minima or saddles.", "search_for_poses": "Poses of the whole molecule were proposed by the learned potential PET-MAD-S 1.6.0 and another learned potential, from 240 starts and by brief heating. DFT relaxed 6 of the lowest. The bound state is the lowest that stayed whole, of those and of the reactions' own starts, and a lower one may exist.", "search_for_reactions": "The sorts of reaction were chosen by rule, from the molecule's groups and the face's sites. Each was searched with the potential PET-MAD (PET-MAD-S 1.6, learned from r²SCAN without spin), with D3(BJ) added, from many docked starts at a few sites of each kind and from the lowest poses, by climbing from half-made bonds and by driving them. A second search with a learned potential proposed further paths. DFT followed the likeliest paths of the likeliest sorts, going by their tops and by how firmly their products are held. A product is its own path's, and a lower one may lie at another site. A saddle has a negative curvature in DFT, and was followed down on both sides. No barrier was searched for between the gas, the bound state and a path's own start. A lower path, or another reaction altogether, may exist.", "warnings": "The optimiser's points go through the program's interface for dynamics, which can warn of a trajectory's energy whenever the search jumps to an unrelated structure. A real change of electronic state at a given structure shows against its single point, and is then listed as a doubt.", "states": "All of these are r²SCAN+rVV10's, unless a key names another method. An atom's number is its place in the cell, and a bonded neighbour is any atom within about 1.3 times the sum of the covalent radii, which at a saddle can be a mere contact. Energies count from the surface before the step, with any arriving gas far away. An imaginary wavenumber is from DFT's curvature along a direction that the optimiser's model gave, so its size is a lower limit. A slab's gap and edges are those of the whole thin slab at its k-points, surface states and underside included, so they aren't the material's own. Where a molecule has no bound empty level, its LUMO is a state of its box. The dipole is the whole cell's, and is positive where its positive end is on top. Lists of vibrations hold the other atoms still, and so can give a smaller imaginary one. Positions are those of the molecule and the atoms that hold it, with the vacuum along +z."}, "known_errors": ["This method's transition states missed our check against measurements: r²SCAN+rVV10 put 18 of 19, mostly of small molecules on silicon and metals, lower against the gas than experiments do, and was off by 0.38 eV on average (76% of their mean size, or 3.7 decades in a rate at 250 °C), and rev-vdW-DF2 by 0.30 eV (59%). A second check judged r²SCAN+rVV10's mean errors by pass marks that we fixed beforehand. Its measurements are mostly of small molecules, and its desorptions mostly of weakly bound ones, near 200 K. The 55 free-energy barriers to desorption from metals were 22% off, mostly too high, which passes, but is no better than guessing one value for all (rev-vdW-DF2 was 30% off, mostly too low, and misses). Without Au and Ag r²SCAN+rVV10's error is 32%, which would miss. The 31 on bare oxides and graphite were 18% off, which passes (rev-vdW-DF2 was 29% off, and misses). The 20 prefactors of desorption were 1.5 decades off, mostly too high, which only just passes, but is no better than guessing one value for all. The 16 free-energy barriers to a first reaction on metals were 26% off, mostly too low, which misses (rev-vdW-DF2 was 26% off, mostly too low, and misses). The 14 free-energy barriers to a layer's decomposition on metals were 51% off, mostly too high, which misses, and is no better than guessing one value for all (rev-vdW-DF2 was 50% off, and misses). The worst was four times too high, in a perfect layer that left its fragments no free site, and 3 more layers gave no value. The 10 chances that a precursor reacts at a collision were 4.2 decades off, too high in 8, which misses, and is no better than guessing one value for all (rev-vdW-DF2 was 4.0 decades off, too high in 8, and misses). About half of those references are our estimates from the dose that saturates a face, whereas the calculation is for its best site. The 12 chances that H₂ or CH₄ reacts at a collision with a metal were 1.6 decades off, too high in 12, which passes (rev-vdW-DF2 was 1.0 decades off, too high in 10, and passes). The 43 full layers' densities were 27% off, which misses. On metals the outcome was right for 42 of 43 molecules that react on heating, and 18 of 27 that leave whole, which misses. Another 5 of its slowest cases hadn't ended. No rate was checked for a precursor of Mo, Ru or Hf, on a native oxide, or for any precursor on a layer.", "In r²SCAN+rVV10, 39 bound states moved by 0.02 eV on average (1% of the binding), and by 0.2 eV at most. The tops of 34 fastest reactions moved by 0.11 eV (11% of the barrier): four were lower by 0.1 to 0.5 eV, and three were higher, the worst by 0.8 and 1.2 eV. Once a slower reaction's top fell by 0.5 eV, which made it the fastest. Both searches share their potentials and their rules for sites, so they can miss the same path.", "Outside the rates, energies are electronic ones, extrapolated to no smearing, with no zero-point, thermal or entropy terms and no spin–orbit coupling. They hold for this slab and coverage, and the slab's size wasn't varied for this case.", "The face is one ideal slab, without steps, defects or impurities other than any that its description names, and it carries one such molecule in each cell.", "These are calculated steps on ideal slabs, and no forecast of whether or where a film grows, even where the methods agree. A rule that we built on such steps called 22 of 50 published cases of selective deposition rightly (44%), where always saying “no selectivity” gets 25.", "The SiO₂ slab isn't in its lowest form. The values here count from the slab as it was prepared, unless they say otherwise."], "doubts": ["This is one patch of 1.5 nm² of one glass, whose sites differ from each other and from other patches'. It has strained small rings, and hollows about 5 Å deep.", "Some of these results are doubtful; see the notes after them."], "binding": {"value": {"quantity": "adsorption energy, which is negative where it binds. With its sign turned it's the barrier to desorption, if none lies in the way of adsorption", "eV": {"r²SCAN+rVV10": -1.17, "HSE06-D3(BJ)": -1.32, "optB88-vdW": -1.4, "rev-vdW-DF2": -1.04, "ωB97M-V": -1.34}, "agreement": "The slab's 5 methods with dispersion agree on the sign, and span 0.36 eV, or 31% of r²SCAN+rVV10's value."}, "relaxed_poses_above_the_lowest_in_r²SCAN+rVV10_eV": "0.00, 0.00, 0.11, 0.11, 0.19, 0.33. These are the relaxations' own energies, before any search for a lower magnetic state.", "held_by": "2 hydrogen bonds between its O and the face's H", "shortest_distances_Å": {"its O to the face's H": 1.76}, "its_most_stretched_bond": "N–O, by 3%", "states": {"the surface alone": {"bonded_neighbours_Å": {"H93": "O92 0.96", "H101": "O100 0.96"}, "bader_charges_e": {"H93": 0.61, "H101": 0.62}, "gap_eV": {"r²SCAN+rVV10": 6.22, "HSE06-D3(BJ)": 7.34}, "band_edges_from_the_vacuum_eV": {"r²SCAN+rVV10": {"highest_filled": -8.15, "lowest_empty": -1.93}, "HSE06-D3(BJ)": {"highest_filled": -9.09, "lowest_empty": -1.75}}, "dipole_e_Å": -0.49}, "the free molecule": {"bonded_neighbours_Å": {"Mo102": "N120 1.81, C118 1.98, C116 1.98, C107 2.35, C108 2.36, C106 2.37, C103 2.38, C104 2.40", "O121": "N120 1.17"}, "bader_charges_e": {"Mo102": 1.51, "O121": -0.44}, "homo_lumo_gap_eV": {"r²SCAN+rVV10": 2.92, "HSE06-D3(BJ)": 3.74}}, "the bound molecule": {"bonded_neighbours_Å": {"H93": "O92 0.97", "H101": "O100 0.98", "Mo102": "N120 1.79, C116 2.00, C118 2.00, C108 2.34, C107 2.35, C103 2.37, C106 2.38, C104 2.41", "O121": "N120 1.21"}, "bader_charges_e": {"H93": 0.64, "H101": 0.65, "Mo102": 1.57, "O121": -0.57, "sum over the atoms from the gas": 0.03}, "gap_eV": {"r²SCAN+rVV10": 2.74, "HSE06-D3(BJ)": 3.59}, "dipole_e_Å": -0.17}}, "vibrations": {"method": "r²SCAN+rVV10, harmonic, with imaginary wavenumbers written as negative", "moving_atoms": "C8H9MoNO3", "zero_point_energy_less_the_reactants_eV": 0.05, "wavenumbers_per_cm": [3591, 3379, 3249, 3235, 3222, 3209, 3120, 3094, 3026, 2076, 2018, 1608, 1506, 1495, 1484, 1419, 1409, 1395, 1369, 1254, 1245, 1081, 1057, 1052, 1042, 995, 978, 946, 917, 895, 870, 857, 826, 819, 673, 647, 640, 639, 619, 605, 596, 559, 460, 451, 448, 442, 438, 393, 380, 347, 331, 321, 189, 183, 173, 131, 113, 93, 84, 82, 55, 51, 44, 34, 32, 20]}, "positions_Å": "O92 -0.72 0.81 15.74; H93 -0.17 1.60 15.79; O100 -0.97 5.34 15.82; H101 -0.40 4.57 15.65; Mo102 3.42 4.15 16.18; C103 3.16 5.25 18.26; C104 4.53 4.89 18.18; C105 5.28 4.00 19.12; C106 5.09 5.58 17.08; C107 4.07 6.38 16.48; C108 2.87 6.17 17.22; H109 2.46 4.89 19.00; H110 4.62 3.27 19.59; H111 5.73 4.60 19.91; H112 6.08 3.47 18.60; H113 6.12 5.55 16.77; H114 4.20 7.04 15.64; H115 1.91 6.63 17.02; C116 4.20 4.05 14.34; O117 4.60 4.06 13.27; C118 4.01 2.30 16.67; O119 4.28 1.26 17.06; N120 1.82 3.58 15.64; O121 0.71 3.24 15.31"}, "reactions": [{"sort": "exchange of its MeCp with the face's O–H", "equation": "O–H* + Mo(MeCp)(CO)₂(NO) → O–Mo(CO)₂(NO)* + MeCpH", "reacting_bonds": {"where_the_path's_search_began": "at an OH bonded to one Si, with that group's own hydrogen, from a start that also touches an OH bonded to one Si", "bonds_to_form": ["H95–C103", "Mo102–O94"], "bonds_to_break": ["O94–H95"], "pairs_that_the_search_drew_together": ["Mo102–O96"], "bonds_free_to_break_or_stay": ["Mo102–C103", "Mo102–C104", "Mo102–C106", "Mo102–C107", "Mo102–C108"]}, "outcome": "Two saddles were found on the path.", "values": [{"quantity": "barrier, from the bound molecule to the highest saddle", "eV": {"r²SCAN+rVV10": 1.79, "HSE06-D3(BJ)": 1.87, "optB88-vdW": 1.83, "rev-vdW-DF2": 1.82, "ωB97M-V": 2.08}, "agreement": "The slab's 5 methods with dispersion span 0.29 eV, or 16% of r²SCAN+rVV10's value."}, {"quantity": "energy of the highest saddle, from the reactants apart", "eV": {"r²SCAN+rVV10": 0.62, "HSE06-D3(BJ)": 0.54, "optB88-vdW": 0.43, "rev-vdW-DF2": 0.78, "ωB97M-V": 0.74}, "agreement": "The slab's 5 methods with dispersion agree on the sign, and span 0.35 eV, or 56% of r²SCAN+rVV10's value."}, {"quantity": "reaction energy with all the products on the surface, from the reactants apart", "eV": {"r²SCAN+rVV10": -0.44, "HSE06-D3(BJ)": -0.39, "optB88-vdW": -0.67, "rev-vdW-DF2": -0.22, "ωB97M-V": -0.4}, "agreement": "The slab's 5 methods with dispersion agree on the sign, and span 0.45 eV, or 102% of r²SCAN+rVV10's value."}, {"quantity": "reaction energy with the by-product in the gas, from the reactants apart", "eV": {"r²SCAN+rVV10": 0.56, "HSE06-D3(BJ)": 0.55, "optB88-vdW": 0.36, "rev-vdW-DF2": 0.67, "ωB97M-V": 0.63}, "agreement": "The slab's 5 methods with dispersion agree on the sign, and span 0.31 eV, or 55% of r²SCAN+rVV10's value."}, {"quantity": "desorption energy of the by-product, which includes the surface's relaxation afterwards, with no barrier searched for", "eV": {"r²SCAN+rVV10": 1.0, "HSE06-D3(BJ)": 0.94, "optB88-vdW": 1.02, "rev-vdW-DF2": 0.9, "ωB97M-V": 1.04}, "agreement": "The slab's 5 methods with dispersion agree on the sign, and span 0.14 eV, or 14% of r²SCAN+rVV10's value."}], "notes": ["Where two minima follow each other on the path, the saddle between them wasn't located. They can differ in conformation or in bonding.", "HSE06-D3(BJ)'s values are less sure, since the program warned of the path's end (dispersion reference change)."], "states": [{"state": "the path's start", "is": "a minimum", "energy_eV": -1.0, "lengths_Å": {"H95–C103": 5.76, "Mo102–O94": 5.21, "O94–H95": 0.97, "Mo102–O96": 5.3, "Mo102–C103": 2.38, "Mo102–C104": 2.41, "Mo102–C106": 2.37, "Mo102–C107": 2.34, "Mo102–C108": 2.34}, "bonded_neighbours_Å": {"O94": "H95 0.97, Si72 1.60", "H95": "O94 0.97", "O96": "H97 0.98, Si72 1.63", "Mo102": "N120 1.79, C116 1.99, C118 2.00, C107 2.34, C108 2.34, C106 2.37, C103 2.38, C104 2.41", "C103": "H109 1.08, C104 1.42, C108 1.43, Mo102 2.38", "C104": "C103 1.42, C106 1.43, C105 1.49, Mo102 2.41", "C106": "H113 1.08, C107 1.42, C104 1.43, Mo102 2.37", "C107": "H114 1.08, C108 1.42, C106 1.42, Mo102 2.34", "C108": "H115 1.08, C107 1.42, C103 1.43, Mo102 2.34"}, "bader_charges_e": {"O94": -1.48, "H95": 0.65, "O96": -1.47, "Mo102": 1.57, "C103": -0.15, "C104": -0.11, "C106": -0.16, "C107": -0.14, "C108": -0.14, "sum over the atoms from the gas": 0.03}, "gap_eV": {"r²SCAN+rVV10": 2.66, "HSE06-D3(BJ)": 3.5}, "dipole_e_Å": 0.0}, {"state": "saddle 1", "is": "a saddle", "energy_eV": 0.62, "lengths_Å": {"H95–C103": 1.93, "Mo102–O94": 2.52, "O94–H95": 0.98, "Mo102–O96": 3.94, "Mo102–C103": 3.09, "Mo102–C104": 2.84, "Mo102–C106": 2.4, "Mo102–C107": 2.41, "Mo102–C108": 2.83}, "angles_deg": {"O94–H95–C103": 144, "Mo102–C103–H95": 60, "H95–O94–Mo102": 89, "C103–Mo102–O94": 58, "C104–Mo102–O94": 72, "C106–Mo102–O94": 102, "C107–Mo102–O94": 103, "C108–Mo102–O94": 74}, "imaginary_wavenumber_per_cm": 70, "bonded_neighbours_Å": {"O94": "H95 0.98, Si72 1.64, Mo102 2.52", "H95": "O94 0.98", "O96": "H97 0.97, Si72 1.63", "Mo102": "N120 1.78, C116 1.93, C118 2.01, C106 2.40, C107 2.41, O94 2.52", "C103": "H109 1.09, C104 1.41, C108 1.42", "C104": "C103 1.41, C106 1.43, C105 1.49", "C106": "H113 1.08, C107 1.42, C104 1.43, Mo102 2.40", "C107": "H114 1.08, C108 1.41, C106 1.42, Mo102 2.41", "C108": "H115 1.08, C107 1.41, C103 1.42"}, "bader_charges_e": {"O94": -1.47, "H95": 0.6, "O96": -1.48, "Mo102": 1.6, "C103": -0.14, "C104": -0.08, "C106": -0.18, "C107": -0.16, "C108": -0.11}, "gap_eV": {"r²SCAN+rVV10": 2.34, "HSE06-D3(BJ)": 3.09}, "dipole_e_Å": -0.35}, {"state": "intermediate 1", "is": "a minimum", "energy_eV": 0.15, "lengths_Å": {"H95–C103": 1.96, "Mo102–O94": 2.23, "O94–H95": 1.02, "Mo102–O96": 4.14, "Mo102–C103": 3.77, "Mo102–C104": 3.23, "Mo102–C106": 2.52, "Mo102–C107": 2.91, "Mo102–C108": 3.61}, "other_bonds_since_the_reactants": "O98–Mo102 formed"}, {"state": "intermediate 2", "is": "a minimum", "energy_eV": 0.15, "lengths_Å": {"H95–C103": 1.81, "Mo102–O94": 2.23, "O94–H95": 1.03, "Mo102–O96": 4.1, "Mo102–C103": 3.79, "Mo102–C104": 3.11, "Mo102–C106": 2.5, "Mo102–C107": 3.13, "Mo102–C108": 3.81}, "other_bonds_since_the_reactants": "O98–Mo102 formed"}, {"state": "saddle 2", "is": "a saddle", "energy_eV": 0.24, "lengths_Å": {"H95–C103": 1.42, "Mo102–O94": 2.15, "O94–H95": 1.21, "Mo102–O96": 4.04, "Mo102–C103": 3.57, "Mo102–C104": 2.95, "Mo102–C106": 2.6, "Mo102–C107": 3.28, "Mo102–C108": 3.79}, "angles_deg": {"O94–H95–C103": 168, "Mo102–C103–H95": 42, "H95–O94–Mo102": 102, "C103–Mo102–O94": 47, "C104–Mo102–O94": 67, "C106–Mo102–O94": 86, "C107–Mo102–O94": 75, "C108–Mo102–O94": 55}, "imaginary_wavenumber_per_cm": 872, "bonded_neighbours_Å": {"O94": "H95 1.21, Si72 1.62, Mo102 2.15", "H95": "O94 1.21", "O96": "H97 0.97, Si72 1.63", "Mo102": "N120 1.80, C116 1.95, C118 1.97, C106 2.60, O94 2.15, O98 2.31", "C103": "H109 1.08, C104 1.43, C108 1.45", "C104": "C106 1.41, C103 1.43, C105 1.49", "C106": "H113 1.08, C104 1.41, C107 1.45, Mo102 2.60", "C107": "H114 1.08, C108 1.38, C106 1.45", "C108": "H115 1.08, C107 1.38, C103 1.45"}, "bader_charges_e": {"O94": -1.47, "H95": 0.47, "O96": -1.47, "Mo102": 1.7, "C103": -0.2, "C104": -0.05, "C106": -0.2, "C107": -0.11, "C108": -0.07}, "gap_eV": {"r²SCAN+rVV10": 2.88, "HSE06-D3(BJ)": 3.68}, "dipole_e_Å": -0.35, "other_bonds_since_the_reactants": "O98–Mo102 formed"}, {"state": "the path's end", "is": "a minimum", "energy_eV": -0.44, "lengths_Å": {"H95–C103": 1.1, "Mo102–O94": 2.05, "O94–H95": 2.6, "Mo102–O96": 3.88, "Mo102–C103": 3.48, "Mo102–C104": 2.7, "Mo102–C106": 2.61, "Mo102–C107": 3.36, "Mo102–C108": 3.78}, "bonded_neighbours_Å": {"O94": "Si72 1.57, Mo102 2.05", "H95": "C103 1.10", "O96": "H97 0.97, Si72 1.66", "Mo102": "N120 1.81, C116 1.95, C118 1.98, C106 2.61, C104 2.70, O94 2.05, O98 2.37", "C103": "H95 1.10, H109 1.10, C108 1.49, C104 1.51", "C104": "C106 1.38, C105 1.49, C103 1.51, Mo102 2.70", "C106": "H113 1.08, C104 1.38, C107 1.46, Mo102 2.61", "C107": "H114 1.08, C108 1.34, C106 1.46", "C108": "H115 1.08, C107 1.34, C103 1.49"}, "bader_charges_e": {"O94": -1.53, "H95": 0.07, "O96": -1.47, "Mo102": 1.75, "C103": 0.02, "C104": -0.09, "C106": -0.13, "C107": -0.04, "C108": -0.03}, "gap_eV": {"r²SCAN+rVV10": 3.14, "HSE06-D3(BJ)": 3.96}, "dipole_e_Å": -0.05, "other_bonds_since_the_reactants": "O98–Mo102 formed"}, {"state": "the surface after the step", "is": "a minimum", "lengths_Å": {"Mo102–O94": 2.02, "Mo102–O96": 3.82}, "bonded_neighbours_Å": {"O94": "Si72 1.59, Mo102 2.02", "O96": "H97 0.97, Si72 1.66", "Mo102": "N120 1.82, C118 1.93, C116 1.96, O94 2.02, O98 2.32"}, "bader_charges_e": {"O94": -1.51, "O96": -1.47, "Mo102": 1.73}, "gap_eV": {"r²SCAN+rVV10": 3.14, "HSE06-D3(BJ)": 3.98}, "band_edges_from_the_vacuum_eV": {"r²SCAN+rVV10": {"highest_filled": -6.12, "lowest_empty": -2.98}, "HSE06-D3(BJ)": {"highest_filled": -6.62, "lowest_empty": -2.64}}, "dipole_e_Å": -0.41, "other_bonds_since_the_reactants": "O98–Mo102 formed"}, {"state": "the leaving gas", "is": "a molecule of C₆H₈", "lengths_Å": {"H95–C103": 1.1}, "bonded_neighbours_Å": {"H95": "C103 1.10", "C103": "H95 1.10, H109 1.10, C108 1.50, C104 1.50", "C104": "C106 1.35, C105 1.49, C103 1.50", "C106": "H113 1.08, C104 1.35, C107 1.46", "C107": "H114 1.08, C108 1.35, C106 1.46", "C108": "H115 1.08, C107 1.35, C103 1.50"}, "bader_charges_e": {"H95": 0.02, "C103": 0.01, "C104": -0.03, "C106": -0.04, "C107": -0.04, "C108": -0.05}, "homo_lumo_gap_eV": {"r²SCAN+rVV10": 3.97, "HSE06-D3(BJ)": 4.78}}], "vibrations_at_its_top": {"method": "r²SCAN+rVV10, harmonic, with imaginary wavenumbers written as negative", "moving_atoms": "C8H8MoNO4", "zero_point_energy_less_the_reactants_eV": -0.03, "wavenumbers_per_cm": [3365, 3226, 3211, 3200, 3156, 3107, 3076, 3015, 2047, 1962, 1756, 1511, 1493, 1479, 1423, 1410, 1402, 1364, 1253, 1247, 1081, 1055, 1041, 1036, 1023, 988, 942, 893, 859, 848, 805, 787, 713, 665, 650, 641, 631, 622, 604, 589, 506, 497, 462, 450, 425, 409, 350, 336, 326, 293, 258, 146, 126, 117, 107, 96, 89, 89, 79, 70, 56, 39, 37, 30, 20, -67]}, "positions_Å": {"saddle 1": "Si72 8.40 6.02 14.61; O94 7.14 6.63 15.46; H95 7.41 6.99 16.33; O96 8.85 4.54 15.12; H97 9.75 4.49 15.50; Mo102 5.28 5.35 16.58; C103 7.63 6.54 18.19; C104 6.39 7.12 18.51; C105 6.07 8.58 18.55; C106 5.50 6.06 18.86; C107 6.21 4.83 18.74; C108 7.52 5.13 18.29; H109 8.54 7.09 17.95; H110 6.64 9.14 17.81; H111 6.30 9.00 19.53; H112 5.01 8.76 18.36; H113 4.52 6.19 19.29; H114 5.85 3.85 19.03; H115 8.31 4.41 18.14; C116 3.85 6.62 16.43; O117 2.93 7.32 16.52; C118 5.08 4.96 14.62; O119 4.81 4.72 13.53; N120 4.03 4.11 16.81; O121 3.17 3.32 16.93", "the surface after the step": "Si72 8.49 5.71 14.59; O94 7.25 5.77 15.58; O96 9.21 4.23 14.76; H97 10.12 4.22 15.10; O98 7.21 3.02 16.03; Mo102 5.58 4.67 15.89; C116 4.31 6.15 16.09; O117 3.52 6.97 16.25; C118 4.82 4.37 14.14; O119 4.41 4.18 13.08; N120 4.30 3.57 16.55; O121 3.49 2.85 16.99"}}, {"sort": "loss of its CO to the gas", "equation": "Mo(MeCp)(CO)₂(NO) → Mo(MeCp)(CO)(NO)* + CO", "reacting_bonds": {"where_the_path's_search_began": "at an OH bonded to one Si", "bonds_to_form": ["Mo102–O98"], "bonds_to_break": ["Mo102–C116"]}, "outcome": "One saddle was found on the path.", "doubts": ["Some of these results are doubtful; see the notes after them."], "values": [{"quantity": "barrier, from the bound molecule to the highest saddle", "eV": {"r²SCAN+rVV10": 1.97, "HSE06-D3(BJ)": 2.11, "optB88-vdW": 2.08, "rev-vdW-DF2": 1.94, "ωB97M-V": 1.85}, "agreement": "The slab's 5 methods with dispersion span 0.26 eV, or 13% of r²SCAN+rVV10's value."}, {"quantity": "energy of the highest saddle, from the reactants apart", "eV": {"r²SCAN+rVV10": 0.8, "HSE06-D3(BJ)": 0.79, "optB88-vdW": 0.68, "rev-vdW-DF2": 0.9, "ωB97M-V": 0.51}, "agreement": "The slab's 5 methods with dispersion agree on the sign, and span 0.39 eV, or 49% of r²SCAN+rVV10's value."}, {"quantity": "reaction energy with all the products on the surface, from the reactants apart", "eV": {"r²SCAN+rVV10": 0.56, "HSE06-D3(BJ)": 0.44, "optB88-vdW": 0.44, "rev-vdW-DF2": 0.68, "ωB97M-V": 0.09}, "agreement": "The slab's 5 methods with dispersion agree on the sign, and span 0.59 eV, or 105% of r²SCAN+rVV10's value."}, {"quantity": "reaction energy with the by-product in the gas, from the reactants apart", "eV": {"r²SCAN+rVV10": 0.7, "HSE06-D3(BJ)": 0.6, "optB88-vdW": 0.62, "rev-vdW-DF2": 0.81, "ωB97M-V": 0.22}, "agreement": "The slab's 5 methods with dispersion agree on the sign, and span 0.59 eV, or 84% of r²SCAN+rVV10's value."}, {"quantity": "desorption energy of the by-product, which includes the surface's relaxation afterwards, with no barrier searched for", "eV": {"r²SCAN+rVV10": 0.15, "HSE06-D3(BJ)": 0.15, "optB88-vdW": 0.18, "rev-vdW-DF2": 0.12, "ωB97M-V": 0.14}, "agreement": "The slab's 5 methods with dispersion agree on the sign, and span 0.06 eV, or 40% of r²SCAN+rVV10's value."}], "states": [{"state": "the saddle", "is": "a saddle", "energy_eV": 0.8, "lengths_Å": {"Mo102–O98": 2.4, "Mo102–C116": 2.64}, "angles_deg": {"C116–Mo102–O98": 62}, "imaginary_wavenumber_per_cm": 60, "bonded_neighbours_Å": {"O98": "H99 1.00, Si74 1.62, Mo102 2.40", "Mo102": "N120 1.78, C118 1.96, C103 2.30, C104 2.31, C106 2.37, C108 2.39, C107 2.41, C116 2.64, O98 2.40", "C116": "O117 1.13, Mo102 2.64"}, "bader_charges_e": {"O98": -1.5, "Mo102": 1.59, "C116": 1.11}, "gap_eV": {"r²SCAN+rVV10": 2.06, "HSE06-D3(BJ)": 2.9}, "dipole_e_Å": -0.35}, {"state": "the path's end", "is": "a minimum", "energy_eV": 0.56, "lengths_Å": {"Mo102–O98": 2.24, "Mo102–C116": 3.95}, "bonded_neighbours_Å": {"O98": "H99 1.01, Si74 1.63, Mo102 2.24", "Mo102": "N120 1.77, C118 1.96, C103 2.28, C104 2.30, C106 2.37, C108 2.37, C107 2.41, O98 2.24", "C116": "O117 1.13"}, "bader_charges_e": {"O98": -1.49, "Mo102": 1.58, "C116": 1.2}, "gap_eV": {"r²SCAN+rVV10": 2.34, "HSE06-D3(BJ)": 3.25}, "dipole_e_Å": -0.49}, {"state": "the surface after the step", "is": "a minimum", "lengths_Å": {"Mo102–O98": 2.24}, "bonded_neighbours_Å": {"O98": "H99 1.01, Si74 1.63, Mo102 2.24", "Mo102": "N120 1.77, C118 1.96, C103 2.28, C104 2.30, C106 2.37, C108 2.37, C107 2.42, O98 2.24"}, "bader_charges_e": {"O98": -1.49, "Mo102": 1.58}, "gap_eV": {"r²SCAN+rVV10": 2.37, "HSE06-D3(BJ)": 3.28}, "band_edges_from_the_vacuum_eV": {"r²SCAN+rVV10": {"highest_filled": -4.74, "lowest_empty": -2.37}, "HSE06-D3(BJ)": {"highest_filled": -5.28, "lowest_empty": -2.0}}, "dipole_e_Å": -0.47}], "notes_on_the_results": {"doubts": ["Another proposed path, which might be lower, came to nothing in DFT. It reacted in another way first."]}}], "rates": {"about": "Rates are by transition-state theory, from each named method's energies on r²SCAN+rVV10's structures, with a value for each temperature. The spread is the range of the methods' logarithms. rev-vdW-DF2 and optB88-vdW are close kin, so their agreement shows little. Gases are ideal, with their translation, rigid rotation, symmetry number and spin. Calculated vibrations are r²SCAN+rVV10's harmonic ones, of the whole molecule and of the surface's light atoms that it engages. A small imaginary one counts as real, and any under 50 cm⁻¹ is raised to that. Estimated vibrations come from a rule of ours, which turns a gas's rigid motions into soft vibrations and is fitted to calculated ones, so their prefactors are only typical ones. On 919 calculated states, most of them outside that fit, it misses the free energy's thermal part by 12% on average (about 13-fold in a rate at 280 °C), and by far more with bulky ligands, so it's shifted to match a like calculated state where there is one. Every site is taken to cover 0.2 nm², to match the calculated one, to ignore its neighbours and to trap each molecule that strikes it while it's empty. Desorption follows from that by detailed balance. “At once” marks a constant over kT/h, about 10¹³ s⁻¹, where this theory fails and no spread is given. A reaction's rate is how fast an unreacted site is converted for good, if that were its only reaction. A product can fall back until its by-product leaves, or until a further step uses it up, which is assumed to take a second. Only the time that a site spends unreacted is counted, so a rate can exceed that step's. The rate includes the wait for a molecule, so it can't exceed the collisions, and methods that all reach that limit may still differ on the barrier. Tunnelling, other conformers and a weakly bound molecule's free gliding are left out, so the spread isn't the whole error. These are single steps on an ideal face, and not rates of growth.", "celsius": [150, 250, 350, 450], "gas_pressure_Pa": 10, "log10_collisions_with_a_site_per_second": [4.2, 4.2, 4.1, 4.1], "the_whole_molecule": {"vibrations": "calculated", "entropy_of_adsorption_J_per_mol_K_at_250_C_and_1_bar": -217, "desorption": {"log10_prefactor_per_second_at_250_C": 19.3, "arrhenius_activation_energy_eV_at_250_C": {"r²SCAN+rVV10": 1.07, "rev-vdW-DF2": 0.94, "optB88-vdW": 1.3, "HSE06-D3(BJ)": 1.22, "ωB97M-V": 1.24}, "log10_rate_constant_per_second": {"r²SCAN+rVV10": [6.5, 9.0, 10.6, 11.8], "rev-vdW-DF2": [8.1, 10.2, 11.7, 12.7], "optB88-vdW": [3.7, 6.7, 8.7, 10.1], "HSE06-D3(BJ)": [4.7, 7.5, 9.4, 10.7], "ωB97M-V": [4.5, 7.3, 9.2, 10.6], "spread": [4.4, 3.5, 3.0, 2.6]}}, "log10_share_of_sites_taken_if_it_did_not_react": {"r²SCAN+rVV10": [-2.3, -4.8, -6.5, -7.7], "rev-vdW-DF2": [-3.9, -6.1, -7.6, -8.6], "optB88-vdW": [-0.1, -2.6, -4.6, -6.1], "HSE06-D3(BJ)": [-0.6, -3.3, -5.3, -6.6], "ωB97M-V": [-0.4, -3.1, -5.1, -6.5], "spread": [3.8, 3.5, 3.0, 2.5]}}, "reactions": [{"equation": "O–H* + Mo(MeCp)(CO)₂(NO) → O–Mo(CO)₂(NO)* + MeCpH", "vibrations": "calculated", "over_its_transition_state_from_the_bound_molecule": {"log10_prefactor_per_second_at_250_C": 14.2, "arrhenius_activation_energy_eV_at_250_C": {"r²SCAN+rVV10": 1.77, "rev-vdW-DF2": 1.8, "optB88-vdW": 1.81, "HSE06-D3(BJ)": 1.85, "ωB97M-V": 2.06}, "log10_rate_constant_per_second": {"r²SCAN+rVV10": [-6.9, -2.9, -0.1, 1.9], "rev-vdW-DF2": [-7.2, -3.1, -0.3, 1.7], "optB88-vdW": [-7.3, -3.2, -0.4, 1.6], "HSE06-D3(BJ)": [-7.8, -3.6, -0.7, 1.3], "ωB97M-V": [-10.3, -5.6, -2.4, -0.1], "spread": [3.4, 2.7, 2.3, 2.0]}}, "log10_reverse_rate_constant_per_second": {"r²SCAN+rVV10": [0.9, 3.2, 4.8, 6.0], "rev-vdW-DF2": [1.5, 3.7, 5.3, 6.4], "optB88-vdW": [0.5, 2.9, 4.6, 5.8], "HSE06-D3(BJ)": [2.4, 4.4, 5.9, 6.9], "ωB97M-V": [-0.1, 2.5, 4.2, 5.5], "spread": [2.5, 1.9, 1.7, 1.4]}, "desorption_of_its_by_product": {"log10_prefactor_per_second_at_250_C": 17.6, "arrhenius_activation_energy_eV_at_250_C": {"r²SCAN+rVV10": 0.88, "rev-vdW-DF2": 0.78, "optB88-vdW": 0.91, "HSE06-D3(BJ)": 0.82, "ωB97M-V": 0.92}, "log10_rate_constant_per_second": {"r²SCAN+rVV10": [7.0, 9.1, 10.4, 11.4], "rev-vdW-DF2": [8.3, 10.1, 11.3, 12.1], "optB88-vdW": [6.8, 8.9, 10.3, 11.2], "HSE06-D3(BJ)": [7.8, 9.7, 10.9, 11.8], "ωB97M-V": [6.7, 8.8, 10.2, 11.2], "spread": [1.6, 1.3, 1.1, 0.9]}}, "log10_chance_that_a_colliding_molecule_reacts_before_it_leaves": {"r²SCAN+rVV10": [-13.4, -11.8, -10.7, -9.9], "rev-vdW-DF2": [-15.3, -13.4, -12.0, -11.0], "optB88-vdW": [-11.1, -9.9, -9.1, -8.5], "HSE06-D3(BJ)": [-12.5, -11.1, -10.1, -9.4], "ωB97M-V": [-14.8, -12.9, -11.7, -10.7], "spread": [4.2, 3.5, 2.9, 2.5]}, "log10_rate_per_site_per_second_if_it_were_the_only_reaction": {"r²SCAN+rVV10": [-9.2, -7.7, -6.6, -5.8], "rev-vdW-DF2": [-11.1, -9.2, -7.9, -6.9], "optB88-vdW": [-7.5, -5.8, -5.0, -4.5], "HSE06-D3(BJ)": [-8.4, -6.9, -6.0, -5.3], "ωB97M-V": [-10.8, -8.8, -7.5, -6.6], "spread": [3.6, 3.4, 2.9, 2.4]}}, {"equation": "Mo(MeCp)(CO)₂(NO) → Mo(MeCp)(CO)(NO)* + CO", "vibrations": "calculated and estimated", "over_its_transition_state_from_the_bound_molecule": {"log10_prefactor_per_second_at_250_C": 13.3, "log10_rate_constant_per_second": {"r²SCAN+rVV10": [-9.6, -5.2, -2.2, -0.1], "rev-vdW-DF2": [-9.2, -4.9, -2.0, 0.1], "optB88-vdW": [-10.9, -6.3, -3.1, -0.9], "HSE06-D3(BJ)": [-11.2, -6.6, -3.4, -1.0], "ωB97M-V": [-8.2, -4.0, -1.3, 0.8], "spread": [3.0, 2.6, 2.1, 1.8]}}, "log10_rate_per_site_per_second_if_it_were_the_only_reaction": {"r²SCAN+rVV10": [-11.9, -10.0, -8.7, -7.8], "rev-vdW-DF2": [-13.1, -11.0, -9.6, -8.5], "optB88-vdW": [-11.1, -8.9, -7.7, -6.9], "HSE06-D3(BJ)": [-11.9, -9.9, -8.6, -7.7], "ωB97M-V": [-8.6, -7.2, -6.3, -5.7], "spread": [4.5, 3.8, 3.3, 2.8]}}]}, "notes_on_the_results": {"doubts": ["D3's coefficients for Mo switch near these structures, by a step of about 0.09 eV for each such atom, so HSE06-D3(BJ)'s values are less sure."]}, "run_times": ["placing of the adsorbate's starts, by geometry alone: 5 s on 4 vCPUs (AMD EPYC).", "relaxations with a learned potential, and not DFT, 2 runs (121 atoms): 2 to 50 s each on one shared H100.", "anneals by molecular dynamics, and relaxations with a learned potential, and not DFT, 4 runs (107 to 121 atoms): 18 to 103 s each on one shared H100.", "search for poses with the learned potential PET-MAD-S 1.6.0 and D3 (121 atoms): 1,588 s on 16 vCPUs (AMD EPYC).", "r²SCAN+rVV10 relaxation, with the learned potential PET-MAD choosing the steps, 15 runs (101 to 121 atoms): 36 to 587 s each on 16 vCPUs (AMD EPYC, Intel Xeon).", "r²SCAN+rVV10 single point, with a search for lower electronic states, 22 runs (101 to 121 atoms): 47 to 467 s each on 16 vCPUs (AMD EPYC, Intel Xeon).", "r²SCAN+rVV10 relaxation of a molecule in the DFT code, with the learned potential PET-MAD choosing the steps (20 atoms): 102 s on 16 vCPUs (Intel Xeon).", "r²SCAN+rVV10 single point of a molecule in the DFT code, with a search for lower electronic states (20 atoms): 65 s on 16 vCPUs (AMD EPYC).", "search for the step's paths with the learned potential PET-MAD and D3(BJ), 2 runs (121 atoms): 5,032 to 5,985 s each on 16 vCPUs (AMD EPYC).", "first guesses at the step's saddles with the learned potential PET-MAD and D3(BJ), 2 runs (121 atoms): 447 to 449 s each on 16 vCPUs (AMD EPYC, Intel Xeon).", "searches for saddles and their ends with a learned potential, and not DFT, 6 runs (121 atoms): 31 to 246 s each on one shared H100.", "turning groups about their bonds, with no energies, 2 runs: 2 s each on 4 vCPUs (AMD EPYC).", "checks of the proposed structures with the learned potential PET-MAD and D3(BJ), 2 runs (121 atoms): 276 to 2,668 s each on 8 vCPUs (AMD EPYC).", "r²SCAN+rVV10 search for saddles and their ends in the DFT code, with the learned potential PET-MAD choosing the steps, 3 runs (121 atoms): 849 to 3,468 s each on 32 vCPUs (AMD EPYC, Intel Xeon).", "r²SCAN+rVV10 search for saddles and their ends in the DFT code, with the learned potential PET-MAD choosing the steps, 2 runs (121 atoms): 1,904 to 6,696 s each on 16 vCPUs (AMD EPYC, Intel Xeon).", "r²SCAN+rVV10 relaxation of a molecule in the DFT code, with the learned potential PET-MAD choosing the steps, 3 runs (2 to 14 atoms): 11 to 71 s each on 8 vCPUs (AMD EPYC, Intel Xeon).", "r²SCAN+rVV10 single point of a molecule in the DFT code, with a search for lower electronic states, 3 runs (2 to 14 atoms): 11 to 127 s each on 8 vCPUs (AMD EPYC, Intel Xeon).", "rev-vdW-DF2 single point of a molecule in the DFT code, with a search for lower electronic states (20 atoms): 19 s on 16 vCPUs (AMD EPYC).", "optB88-vdW single point of a molecule in the DFT code, with a search for lower electronic states (20 atoms): 22 s on 16 vCPUs (AMD EPYC).", "HSE06-D3(BJ) single point of a molecule in the DFT code, with a search for lower electronic states (20 atoms): 12 s on one H100.", "ωB97M-V single point of a molecule in the DFT code, with a search for lower electronic states (20 atoms): 24 s on one H100.", "rev-vdW-DF2 single point of a molecule in the DFT code, with a search for lower electronic states, 3 runs (2 to 14 atoms): 12 to 55 s each on 8 vCPUs (AMD EPYC, Intel Xeon).", "optB88-vdW single point of a molecule in the DFT code, with a search for lower electronic states, 3 runs (2 to 14 atoms): 12 to 54 s each on 8 vCPUs (AMD EPYC, Intel Xeon).", "HSE06-D3(BJ) single point of a molecule in the DFT code, with a search for lower electronic states, 3 runs (2 to 14 atoms): 11 to 74 s each on 8 vCPUs (AMD EPYC, Intel Xeon).", "ωB97M-V single point of a molecule in the DFT code, with a search for lower electronic states, 3 runs (2 to 14 atoms): 27 to 172 s each on 8 vCPUs (AMD EPYC, Intel Xeon).", "rev-vdW-DF2 single point, with a search for lower electronic states, 3 runs (101 to 121 atoms): 30 to 60 s each on 16 vCPUs (AMD EPYC).", "optB88-vdW single point, with a search for lower electronic states, 3 runs (101 to 121 atoms): 29 to 141 s each on 16 vCPUs (AMD EPYC, Intel Xeon).", "HSE06-D3(BJ) single point, with a search for lower electronic states (101 atoms): 13 s on one H200.", "ωB97M-V single point, with a search for lower electronic states (101 atoms): 31 s on one H200.", "rev-vdW-DF2 single points on 5 structures in the DFT code, with a search for lower electronic states (121 atoms): 977 s on 16 vCPUs (Intel Xeon).", "optB88-vdW single points on 5 structures in the DFT code, with a search for lower electronic states (121 atoms): 267 s on 16 vCPUs (AMD EPYC).", "HSE06-D3(BJ) single points on 5 structures in the DFT code, with a search for lower electronic states (121 atoms): 2,976 s on 16 vCPUs (Intel Xeon).", "ωB97M-V single points on 5 structures in the DFT code, with a search for lower electronic states (121 atoms): 3,975 s on 16 vCPUs (AMD EPYC).", "rev-vdW-DF2 single points on 4 structures in the DFT code, with a search for lower electronic states, 2 runs (121 atoms): 189 to 234 s each on 16 vCPUs (AMD EPYC).", "optB88-vdW single points on 4 structures in the DFT code, with a search for lower electronic states, 2 runs (121 atoms): 234 to 696 s each on 16 vCPUs (AMD EPYC, Intel Xeon).", "HSE06-D3(BJ) single points on 4 structures in the DFT code, with a search for lower electronic states, 2 runs (121 atoms): 1,486 to 3,016 s each on 16 vCPUs (Intel Xeon).", "ωB97M-V single points on 4 structures in the DFT code, with a search for lower electronic states, 2 runs (121 atoms): 10,767 to 13,950 s each on 16 vCPUs (Intel Xeon).", "HSE06-D3(BJ) single point, with a search for lower electronic states, 2 runs (119 to 121 atoms): 245 to 666 s each on 16 vCPUs (AMD EPYC, Intel Xeon).", "ωB97M-V single point, with a search for lower electronic states, 2 runs (119 to 121 atoms): 1,835 to 2,890 s each on 16 vCPUs (Intel Xeon).", "r²SCAN+rVV10 force constants by finite differences in the DFT code, 18 runs (20 to 121 atoms): 98 to 1,872 s each on 16 vCPUs (AMD EPYC, Intel Xeon).", "r²SCAN+rVV10 force constants by finite differences in the DFT code (101 atoms): 448 s on 32 vCPUs (Intel Xeon).", "r²SCAN+rVV10 force constants by finite differences in the DFT code (14 atoms): 523 s on 8 vCPUs (Intel Xeon)."]}